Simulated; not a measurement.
{"material": "amorphous Zr₅₄Ti₂₄Ni₂₂", "nominal_atomic_percent": {"Ni": 22.0, "Ti": 24.0, "Zr": 54.0}, "how_its_cells_were_made": "The learned potential PET-MAD-S 1.6 cooled 6 melts of about 100 atoms (starting temperature 1700 to 2100 K) at 13 to 17 K/ps, with its pressure corrected to DFT's, to 45% of their starting temperature, and then to 300 K in a few ps. VASP, in r²SCAN at one k-point, without spin, then relaxed each glass's atoms and volume at 0 K. So fast a quench leaves more disorder than a real glass has, and the composition may really crystallise or unmix.", "cell": "Number 4 of 6. One cell's values scatter about the glass's.", "atoms_in_the_cell": {"Ni": 22, "Ti": 24, "Zr": 54}, "structure": {"method": "A learned potential's quench, relaxed in r²SCAN by VASP.", "cubic_cell_side_angstrom": 12.364, "positions_angstrom": {"Ni": [[7.19, 3.55, 4.86], [2.03, 1.79, 5.0], [0.71, 5.19, 6.72], [10.49, 0.49, 6.1], [5.96, 8.94, 2.84], [11.68, 7.84, 3.75], [0.4, 2.98, 3.56], [3.98, 7.01, 5.6], [6.45, 3.19, 7.25], [5.15, 1.23, 10.69], [3.59, 7.27, 0.7], [3.09, 0.79, 9.14], [3.26, 8.68, 9.24], [0.28, 8.93, 7.02], [3.02, 3.22, 2.79], [8.99, 2.94, 1.23], [6.54, 11.25, 7.65], [6.69, 4.06, 1.09], [0.98, 6.99, 12.08], [6.58, 5.79, 7.8], [5.16, 3.56, 11.44], [9.56, 6.87, 4.93]], "Ti": [[2.96, 2.67, 10.86], [12.23, 0.15, 11.65], [5.38, 1.35, 8.31], [1.11, 11.34, 1.5], [4.04, 4.62, 0.96], [2.84, 0.3, 3.26], [0.54, 1.79, 9.49], [7.21, 2.2, 11.94], [7.82, 10.29, 1.81], [0.26, 3.87, 11.65], [5.14, 4.83, 6.13], [9.07, 4.91, 12.11], [10.77, 12.34, 9.25], [4.78, 4.3, 9.14], [6.54, 6.87, 1.85], [4.09, 9.29, 4.56], [8.92, 11.2, 7.19], [11.97, 11.22, 7.03], [2.55, 9.61, 7.09], [5.69, 4.38, 3.23], [1.75, 0.4, 6.99], [11.19, 3.78, 1.76], [11.29, 6.29, 11.09], [8.79, 8.17, 3.06]], "Zr": [[4.63, 1.8, 1.28], [10.51, 9.4, 8.95], [3.05, 6.32, 7.73], [7.74, 0.39, 9.61], [5.73, 11.94, 3.35], [7.61, 9.77, 9.87], [7.19, 0.99, 5.84], [1.31, 5.23, 1.79], [5.58, 8.82, 12.08], [8.85, 6.7, 9.55], [4.6, 10.95, 9.46], [12.26, 0.41, 4.1], [5.41, 8.95, 7.01], [8.68, 4.85, 6.46], [7.62, 3.78, 9.5], [1.21, 11.03, 9.42], [3.85, 10.17, 1.82], [10.12, 2.16, 11.14], [11.18, 6.78, 7.19], [4.65, 2.19, 4.72], [9.28, 11.56, 11.86], [7.41, 1.7, 2.62], [2.4, 9.32, 11.62], [2.34, 4.43, 4.9], [6.69, 6.88, 4.74], [10.97, 6.69, 1.58], [10.57, 0.89, 1.64], [4.28, 11.8, 6.06], [9.22, 11.86, 4.03], [1.33, 10.37, 4.47], [10.8, 4.18, 8.97], [11.51, 5.2, 4.38], [1.22, 4.55, 9.18], [3.15, 6.07, 10.91], [5.49, 7.46, 9.37], [9.29, 1.99, 7.66], [1.24, 8.4, 1.98], [8.61, 5.02, 2.93], [1.35, 2.01, 1.18], [2.99, 12.29, 11.87], [6.33, 5.81, 11.58], [1.4, 7.43, 5.16], [0.81, 7.78, 9.33], [7.15, 9.99, 4.94], [10.94, 10.11, 2.2], [8.27, 8.14, 7.17], [3.05, 2.91, 7.4], [12.21, 2.72, 6.54], [9.84, 2.52, 4.35], [11.62, 9.33, 11.77], [3.86, 6.73, 3.09], [10.5, 9.41, 5.37], [6.2, 11.82, 12.34], [8.75, 8.01, 12.35]]}}, "density": {"method": "The volume that VASP's r²SCAN gave after the learned potential's quench.", "known_error": "Against 31 measured amorphous metals it was 3% high on average, and its root-mean-square error in a change was 9%.", "g_per_cm3": 6.47}, "resistivity": {"method": "Calculated by the Kubo–Greenwood formula, in r²SCAN without spin, by our plane-wave PAW DFT code, at 500 eV on a shifted 3×3×3 mesh. The formula's delta function is broadened to a half-width of 0.1 eV at 1/e of its height. The conductivity is averaged over the axes. The structure is VASP's relaxed one, with no thermal motion, so the temperature enters only by the Fermi function. Spin–orbit coupling, localisation beyond the cell, and a real sample's impurities, voids and surfaces are left out.", "known_error": "It narrowly missed our bar on 93 measured amorphous metals with under 40% of Mn, Fe and Co. It was about 10% low on average, and the root-mean-square error of the logarithm was 26% (32% among films), against 53% for one constant. By a split made afterwards, the 71 that are based on transition metals give 21% against 28%, with 83% of clearly different pairs in the right order, where our bar is 85%. All ten that measure over 300 µΩ cm came out at 0.4 to 0.7 of that. Only one of the 93 held nitrogen, and none was a boride or phosphide of an early transition metal.", "at_300_k_microohm_cm": 163.0, "at_other_broadenings_microohm_cm": {"0.05 eV": 159.0, "0.2 eV": 164.0, "0.4 eV": 156.0}, "notes_on_the_results": {"cautions": ["Among the checked alloys that were calculated at 100 to 200 µΩ cm, one constant did as well as this method (22%), so a small difference from another such alloy may not be real."]}}, "density_of_states": {"method": "Our sums over the same levels, in r²SCAN without spin, by our plane-wave PAW DFT code, each broadened by exp(−x²/s²) with s = 0.15 eV, and counting both spins.", "known_error": "It wasn't checked against measurements. A measured Sommerfeld coefficient is larger than the bare one, by the electrons' coupling to vibrations and spins.", "at_the_fermi_level_per_ev_and_atom": 1.1}, "run_times": ["r²SCAN ground state and Kubo–Greenwood sums in our DFT code (100 atoms): 460 s on 16 vCPUs (AMD EPYC)."]}